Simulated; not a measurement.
{"formula": "Mg3Bi2", "space_group": "P-3m1", "property": "relaxed structure and ground state", "method": {"name": "vdW-DF3-opt2", "program": "VASP 6.6.1", "in_general": "The crystal is relaxed with density functional theory in VASP, a plane-wave PAW code, using vdW-DF3-opt2, a nonlocal van der Waals functional, with spin. DFT starts from a learned potential's guess (PET-MAD or PET-OMat) where that lies near the starting structure, and from the starting structure too where the guess goes far. A few collinear magnetic orders are tried wherever a moment survives, and the relaxation keeps the starting symmetry unless such an order lowers it. All this is at 0 K, for perfectly ordered crystals, without zero-point energy, spin–orbit coupling or a Hubbard U. VASP gives the energies, forces and stresses, and our own optimiser moves the atoms and the cell, with the stress corrected for the finite cutoff."}, "structure": {"cell": {"a": 4.672, "c": 7.417}, "sites": [["Mg", "1a", 0, 0, 0], ["Mg", "2d", "1/3", "2/3", 0.3734], ["Bi", "2d", "1/3", "2/3", 0.7797]], "relaxed_in": "vdW-DF3-opt2", "starting_structure": "a calculated one from the Materials Project", "before_relaxation": {"space_group": "P-3m1", "cell": {"a": 4.676, "c": 7.407}, "sites": [["Mg", "1a", 0, 0, 0], ["Mg", "2d", "1/3", "2/3", 0.37], ["Bi", "2d", "1/3", "2/3", 0.777]]}}, "values": {"volume_Å3_per_atom": 28.04, "density_g_per_cm3": 5.81, "formation_energy_eV_per_atom": -0.25, "band_gap_eV": 0.0, "magnetic_order": "none"}, "notes_on_the_results": {"notes": ["Relaxed Mg₃Bi₂: space group P-3m1, 5 atoms in the primitive cell, 28.04 Å³ per atom, 5.81 g/cm³", "Neighbours: Mg1 has 6 Bi at 3.15 Å [octahedron, angles 84 to 96°]. Mg2 has 4 Bi (3 at 2.93 and 1 at 3.01 Å) and 3 Mg at 3.29 Å. Bi has 7 Mg (3 at 2.93, 1 at 3.01 and 3 at 3.15 Å).", "Formation energy: −0.250 eV per atom, from hcp Mg (space group P6_3/mmc) and rhombohedral Bi (space group R-3m).", "Magnetism: no moments survive from a start with parallel spins.", "Band gap (vdW-DF3-opt2): none, as the valence and conduction bands overlap, by at least 0.12 eV. The density of states at the Fermi level, averaged over about 0.1 eV, is 0.05 per eV per atom."]}, "run_times": {"this_calculation": ["VASP, vdW-DF3-opt2 single point, 2 runs (5 atoms): 26 s (36 k-points, spin-polarised, light settings) and 33 s (196 k-points) on 16 vCPUs.", "The learned potential PET-OMat, finite-difference Hessian to precondition DFT's relaxation, 2 runs (5 atoms): 11 to 13 s each on 4 vCPUs (AMD EPYC).", "VASP, vdW-DF3-opt2 relaxation, 2 runs (5 atoms, 3 steps): 67 s (100 k-points) and 98 s (196 k-points) on 16 vCPUs (AMD EPYC).", "VASP, vdW-DF3-opt2 single point with band energies (5 atoms, 196 k-points, bands at 495 k-points): 3.8 min on 16 vCPUs (AMD EPYC).", "Together these used 2.0 vCPU-hours."]}}